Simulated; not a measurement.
{"material": "Cmcm ZrSi₂(010) on Fm-3m ZrC(100)", "family": "joints between two conductors", "design": {"substrate": "ZrC", "film": "ZrSi2", "fit": 1}, "method": "One abrupt interface between two stoichiometric slabs in vacuum, at 0 K, with the film strained to the substrate. Indices are on the axes of each space group's standard setting. Each crystal was relaxed beforehand in r²SCAN+rVV10 in VASP. The learned potential PET-MAD ranked its faces and endings, and with D3 chose the arrangement, and but for magnetic metals and some other magnets set the film's thinning and inner displacements and each slab's far face, which DFT holds as they are. r²SCAN+rVV10 in our DFT code (PAW, 480 eV, dipole correction) relaxed up to 6 Å on each side of the interface, and the same atoms of each slab alone, for up to three pairs of endings. The values are those of the pair with the highest work of separation less the cost of its two cuts, which is the potential's less what the bare slabs gain in DFT.", "check_against_measurements": {"summary": "The works were compared with published values for 30 pairs. The 6 pairs of solid elements, whose values rest on estimated surface energies, were 0.27 J/m² off (root mean square), but the 24 of a metal on a carbide, nitride or boride, mostly measured as liquid drops and then raised by 28% (the median by which the solid metals' calculated surface energies exceed their liquids' measured surface tensions), were 1.3 J/m² too high on average, and their differences hardly beat predicting none (1.15 against 1.26 J/m²). The work functions of 41 faces, nearly all of elements, were 0.31 eV off, and 0.11 eV too low on average. Works between other compounds, and the distance, are unchecked. About a fifth of the library was added after this comparison: most of its magnets, ordered alloys and semimetals, every crystal of over 24 atoms, and those with Pr, Nd or a noble gas.", "properties": {"work of separation": {"bar": "missed, with an error in a change of 1.18 J/m², against a bar of 0.45 and 1.44 for predicting no change", "least_change_taken_as_resolved": "1.45 J/m²"}, "contact potential": {"bar": "missed, with an error in a change of 0.41 eV, against a bar of 0.30 and 0.82 for predicting no change", "least_change_taken_as_resolved": "0.45 eV"}}}, "warnings": ["Nothing tests how far the two crystals would react in time, or whether this interface could be grown. Other faces, endings or oxygen contents can give very different values."], "caution": "Some of these results are doubtful; see the notes after them.", "substrate": {"formula": "ZrC", "space_group": "Fm-3m", "lattice_lengths_A": [4.705, 4.705, 4.705], "face": "(100)", "cells_in_the_ending": 1, "outer_planes_before_relaxing": "ZrC, ZrC at 2.4 Å", "on_the_relaxed_bare_face": "each element's outermost atom lies at a depth of 0.0 Å for C and 0.0 Å for Zr", "bare_work_function_eV": 3.95}, "film": {"formula": "ZrSi2", "space_group": "Cmcm", "lattice_lengths_A": [3.682, 14.811, 3.664], "face": "(010)", "cells_in_the_ending": 1, "outer_planes_before_relaxing": "Zr, Si at 0.8 Å, Si at 2.3 Å", "on_the_relaxed_bare_face": "each element's outermost atom lies at a depth of 0.0 Å for Si and 0.9 Å for Zr", "note": "The lattice lengths are the unstrained crystal's, and the bare levels the strained film's.", "bare_work_function_eV": 4.09}, "fit": "4 cells of ZrSi₂(010) on 5 of ZrC(100), with [100] along [01-3], in 55.4 Å² and 98 atoms; the film is strained by +1.5% and +1.0% in the plane and −0.7% along its normal", "values": {"work_of_separation_J_per_m2": 2.56, "shortest_distance_across_A": 1.87, "contact_potential_eV": 0.14}, "standard_errors": {"work_of_separation_J_per_m2": 0.1, "contact_potential_eV": 0.07, "shortest_distance_across_A": 0.01}, "definitions": {"work_of_separation_J_per_m2": "The energy to part the interface into two relaxed slabs, with the film still strained.", "shortest_distance_across_A": "The shortest distance between an atom of the substrate and one of the film.", "contact_potential_eV": "The film's work function less the substrate's, on the bare faces that join.", "standard_errors": "Rough allowances for tied endings, a field in a slab, charge in r²SCAN's bands or a semimetal's gap on the k-mesh. They aren't statistical, and leave out the method's own error."}, "search": ["the learned potential PET-MAD, with D3's dispersion, relaxed 30 placings of 3 pairs of endings, and has a work of separation of 2.89 J/m² for this one", "ZrC ends, before relaxing and in one cell of its face, in ZrC, ZrC at 2.4 Å", "ZrSi₂ ends, before relaxing and in one cell of its face, in Zr, Si at 0.8 Å, Si at 2.3 Å"], "other_endings": ["in the same DFT with ZrSi₂ ending in Si, Zr at 0.8 Å, Si₂ at 2.9 Å, which ranks 0.08 J/m² behind: contact potential +0.28 eV and work of separation 2.35 J/m², with a bare work function of 4.23 eV for ZrSi₂ and Si–C nearest across (its joined cell's furthest atom, of Si, moved 0.89 Å)", "in the same DFT with ZrSi₂ ending in Si₂, Zr at 2.1 Å, Si at 2.9 Å, which ranks 0.25 J/m² behind: contact potential +1.06 eV and work of separation 2.14 J/m², with a bare work function of 5.01 eV for ZrSi₂ and Si–C nearest across (its joined cell's furthest atom, of Si, moved 1.25 Å; less sure, for a rearranged joined cell and a rearranged bare slab)", "another pair of endings ties with the first, in this ranking or in the potential's alone, so its values could have come first"], "bonding": "shortest distance across 1.87 Å (Si–C, the film's atom first); contacts within 1.17 times their covalent radii and 0.7 Å of both atoms' shortest: Si–C 1.8 per nm² at 1.87 Å, Zr–C 7.2 per nm² at 2.53–2.57 Å, Zr–Zr 7.2 per nm² at 2.99–3.00 Å, Si–Zr 1.8 per nm² at 3.09 Å", "structure": {"cell_A": [[3.327, 6.654, 0.0], [-6.654, 3.327, 0.0], [0.0, 0.0, 38.4]], "symbols": "Zr C Zr C Zr C Zr C Zr C Zr C Zr C Zr C Zr C Zr C Zr C Zr C Zr C Zr C Zr C Zr C Zr C Zr C Zr C Zr C Zr C Zr C Zr C Zr C Zr C Si Si Zr Si Si Zr Si Si Zr Si Si Zr Si Si Zr Si Si Zr Si Si Zr Si Si Zr Si Si Zr Si Si Zr Si Si Zr Si Si Zr Si Si Zr Si Si Zr Si Si Zr Si Si Zr", "substrate_atoms": 50, "positions_from_the_learned_potential_A": [[-3.33, 3.33, 7.12], [-1.67, 4.99, 7.05], [-1.66, 4.99, 9.41], [-3.33, 3.33, 9.38], [-3.33, 3.33, 11.74], [-1.66, 4.99, 11.74], [-1.69, 5.0, 14.08], [-3.35, 3.33, 14.08], [-3.38, 3.27, 16.28], [-1.73, 4.93, 16.56], [-3.33, 6.65, 7.12], [-1.67, 8.31, 7.05], [-1.66, 8.32, 9.41], [-3.33, 6.65, 9.38], [-3.33, 6.65, 11.74], [-1.66, 8.32, 11.74], [-1.67, 8.28, 14.08], [-3.33, 6.65, 14.15], [-3.32, 6.65, 16.51], [-1.6, 8.25, 16.57], [3.32, 6.65, 7.12], [-4.99, 4.99, 7.05], [-4.99, 4.99, 9.41], [3.32, 6.65, 9.38], [0.0, 0.0, 11.74], [-4.99, 4.99, 11.74], [-4.98, 5.03, 14.08], [-6.63, 3.32, 14.09], [-6.6, 3.39, 16.29], [-5.04, 5.06, 16.58], [-0.0, 3.33, 7.12], [1.66, 4.99, 7.05], [1.66, 4.99, 9.41], [-0.0, 3.33, 9.38], [0.0, 3.33, 11.74], [1.66, 4.99, 11.74], [1.7, 4.98, 14.08], [0.01, 3.35, 14.09], [-0.06, 3.38, 16.29], [1.74, 5.05, 16.56], [-0.0, 6.65, 7.12], [-1.67, 1.66, 7.05], [-1.66, 1.66, 9.41], [-0.0, 6.65, 9.38], [0.0, 6.65, 11.74], [-1.66, 1.66, 11.74], [-1.66, 1.66, 14.02], [-0.0, 6.62, 14.09], [0.07, 6.6, 16.29], [-1.66, 1.66, 16.19], [1.66, 4.16, 31.35], [-4.16, 4.98, 31.35], [-3.33, 6.65, 29.2], [0.82, 2.49, 28.47], [-2.5, 8.31, 26.92], [1.66, 4.15, 26.14], [2.49, 5.82, 24.01], [-3.33, 6.65, 24.01], [-4.19, 4.94, 21.88], [1.68, 4.13, 21.12], [-3.33, 6.65, 19.56], [2.35, 5.72, 18.88], [-0.01, 0.83, 31.35], [-2.49, 8.31, 31.35], [-5.0, 3.32, 29.2], [2.49, 5.82, 28.47], [-4.17, 4.99, 26.92], [-0.01, 0.83, 26.14], [0.83, 2.49, 24.01], [-5.0, 3.32, 24.01], [-2.48, 8.36, 21.88], [-0.15, 0.87, 20.92], [-5.0, 3.32, 19.67], [0.95, 2.35, 18.87], [-1.67, 5.82, 31.35], [-0.83, 3.32, 31.35], [-0.01, 4.98, 29.2], [-2.5, 4.15, 28.47], [0.83, 6.65, 26.92], [-1.67, 5.82, 26.14], [-0.84, 7.48, 24.01], [-0.0, 4.99, 24.01], [-0.82, 3.33, 21.91], [-1.69, 5.84, 21.12], [-0.01, 4.99, 19.64], [-0.96, 7.63, 18.87], [-3.34, 2.5, 31.35], [0.83, 6.64, 31.35], [-1.67, 1.66, 29.2], [-0.84, 7.48, 28.47], [-0.84, 3.32, 26.92], [-3.33, 2.49, 26.14], [-2.5, 4.16, 24.01], [-1.67, 1.66, 24.01], [0.81, 6.64, 21.91], [-3.19, 2.45, 20.93], [-1.66, 1.66, 18.07], [-2.37, 4.25, 18.88]], "relaxed_positions_A": [[-3.33, 3.33, 7.12], [-1.67, 4.99, 7.05], [-1.66, 4.99, 9.41], [-3.33, 3.33, 9.38], [-3.33, 3.33, 11.74], [-1.66, 4.99, 11.74], [-1.69, 5.0, 14.07], [-3.35, 3.34, 14.11], [-3.37, 3.27, 16.31], [-1.74, 4.93, 16.58], [-3.33, 6.65, 7.12], [-1.67, 8.31, 7.05], [-1.66, 8.32, 9.41], [-3.33, 6.65, 9.38], [-3.33, 6.65, 11.74], [-1.66, 8.32, 11.74], [-1.67, 8.29, 14.07], [-3.33, 6.65, 14.16], [-3.33, 6.65, 16.52], [-1.6, 8.25, 16.58], [3.32, 6.65, 7.12], [-4.99, 4.99, 7.05], [-4.99, 4.99, 9.41], [3.32, 6.65, 9.38], [0.0, 0.0, 11.74], [-4.99, 4.99, 11.74], [-4.98, 5.02, 14.07], [-6.63, 3.32, 14.11], [-6.61, 3.38, 16.31], [-5.06, 5.06, 16.58], [-0.0, 3.33, 7.12], [1.66, 4.99, 7.05], [1.66, 4.99, 9.41], [-0.0, 3.33, 9.38], [0.0, 3.33, 11.74], [1.66, 4.99, 11.74], [1.69, 4.98, 14.07], [0.01, 3.35, 14.11], [-0.06, 3.37, 16.32], [1.73, 5.06, 16.58], [-0.0, 6.65, 7.12], [-1.67, 1.66, 7.05], [-1.66, 1.66, 9.41], [-0.0, 6.65, 9.38], [0.0, 6.65, 11.74], [-1.66, 1.66, 11.74], [-1.66, 1.66, 14.04], [-0.01, 6.63, 14.11], [0.05, 6.61, 16.32], [-1.66, 1.66, 16.22], [1.66, 4.16, 31.46], [-4.15, 4.98, 31.46], [-3.33, 6.65, 29.31], [0.83, 2.49, 28.58], [-2.5, 8.32, 27.03], [1.66, 4.16, 26.25], [2.49, 5.82, 24.12], [-3.33, 6.65, 24.12], [-4.18, 4.95, 21.98], [1.69, 4.12, 21.19], [-3.33, 6.65, 19.61], [2.37, 5.74, 18.97], [-0.01, 0.84, 31.46], [-2.49, 8.31, 31.46], [-5.0, 3.32, 29.31], [2.49, 5.82, 28.58], [-4.16, 4.99, 27.03], [-0.01, 0.83, 26.25], [0.83, 2.49, 24.12], [-4.99, 3.33, 24.12], [-2.48, 8.35, 21.98], [-0.16, 0.88, 21.01], [-4.99, 3.33, 19.81], [0.94, 2.34, 18.94], [-1.67, 5.83, 31.46], [-0.83, 3.32, 31.46], [-0.01, 4.99, 29.31], [-2.5, 4.16, 28.58], [0.83, 6.65, 27.03], [-1.67, 5.82, 26.25], [-0.84, 7.48, 24.12], [-0.0, 4.99, 24.12], [-0.82, 3.35, 22.01], [-1.69, 5.86, 21.19], [-0.0, 4.99, 19.74], [-0.94, 7.64, 18.94], [-3.33, 2.5, 31.46], [0.84, 6.65, 31.46], [-1.67, 1.66, 29.31], [-0.84, 7.48, 28.58], [-0.84, 3.32, 27.03], [-3.33, 2.49, 26.25], [-2.5, 4.16, 24.12], [-1.67, 1.66, 24.12], [0.81, 6.62, 22.01], [-3.17, 2.44, 21.01], [-1.67, 1.66, 18.1], [-2.37, 4.24, 18.97]], "largest_force_eV_per_A": 0.014}, "notes_on_the_results": {"warnings": ["The joined cell has rearranged, moving an atom of Si in ZrSi₂ by 1.6 Å, and another search could end elsewhere.", "Alone, the slab of ZrSi₂ has rearranged, moving an atom of Si by 1.6 Å, much as in the joined cell. Its bare levels are that slab's, and the work is measured against it."]}, "run_times": ["structure search with the learned potential PET-MAD and D3 (98 atoms): 132 s on 16 vCPUs (AMD EPYC).", "r²SCAN+rVV10 relaxation of a slab in our DFT code, 7 runs (48 to 98 atoms): 43 to 148 s each on 16 vCPUs (AMD EPYC, Intel Xeon).", "r²SCAN+rVV10 single point of a slab in our DFT code, 7 runs (48 to 98 atoms): 11 to 158 s each on 16 vCPUs (AMD EPYC, Intel Xeon)."]}